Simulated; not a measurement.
{"formula": "RhPd12Cu3", "space_group": "P4/mmm", "property": "relaxed structure and formation energy", "method": {"name": "r²SCAN", "program": "dft", "known_error": "On alloys and other crystals with few anions or none in our tests, it missed measured formation enthalpies by 0.05 eV per atom and volumes by 1.5% on average. Its competing phases and elements may have used any of our builds. Put on one zero, their energies agreed within 0.13 meV per atom in nine of ten, but about one magnetic run in fifty ended in another state."}, "notes": ["A learned potential took the relaxation's first steps, and DFT finished it. No distortion of lower symmetry was looked for, except any that an order of spins or orbitals brings, so the crystal may be unstable against one.", "The hull is built from a list of measured and predicted phases of these elements, in the same method. Most of those were relaxed by a learned potential and then loosely by DFT, which in a few left the potential's cell as it was.", "In our tests the cohesive energies of 22 transition metals missed by 0.4 eV per atom on average, and a compound carries its elements' errors in proportion.", "The states at the Fermi level are averaged over about 0.1 eV.", "A label such as Pd1 counts that element's sites, in the structure's order.", "The formation energy is relative to fcc Rh, fcc Pd (ferromagnetic in r²SCAN, unlike the real metal; the moments lower that metal by about 10 meV per Pd atom) and fcc Cu.", "Our list of phases has no other structure of this formula, so none was compared.", "The calculation leaves out spin–orbit coupling, which is strong on Rh, and can change or remove the moments, and with them the order and any gap.", "r²SCAN can give a metal moments that are too large, or that the real one lacks, and can choose the wrong order."], "caution": "Some of these results are doubtful; see the notes after them.", "structure": {"cell": {"a": 3.857, "c": 15.38}, "sites": [["Rh", "1a", 0, 0, 0], ["Pd", "1c", 0.5, 0.5, 0], ["Pd", "1d", 0.5, 0.5, 0.5], ["Pd", "2h", 0.5, 0.5, 0.2522], ["Pd", "4i", 0, 0.5, 0.1278], ["Pd", "4i", 0, 0.5, 0.3762], ["Cu", "1b", 0, 0, 0.5], ["Cu", "2g", 0, 0, 0.2527]], "relaxed_in": "r²SCAN", "before_relaxation": {"source": "a calculated one from the Alexandria database", "space_group": "P4/mmm", "cell": {"a": 3.897, "c": 15.573}, "sites": [["Rh", "1a", 0, 0, 0], ["Pd", "1c", 0.5, 0.5, 0], ["Pd", "1d", 0.5, 0.5, 0.5], ["Pd", "2h", 0.5, 0.5, 0.2521], ["Pd", "4i", 0, 0.5, 0.1276], ["Pd", "4i", 0, 0.5, 0.3761], ["Cu", "1b", 0, 0, 0.5], ["Cu", "2g", 0, 0, 0.2522]]}}, "values": {"formation_energy_eV_per_atom": -0.026, "energy_above_hull_meV_per_atom": 21, "cohesive_energy_eV_per_atom": 4.17, "band_gap_eV": 0.0, "states_at_fermi_level_per_eV_per_atom": 1.04, "unenhanced_sommerfeld_coefficient_mJ_per_K2_per_mol_of_atoms": 2.45, "density_g_per_cm3": 11.4, "volume_Å3_per_atom": 14.3, "magnetic_order": "ferromagnetic", "kind_of_order_is_decided_in_this_method": false, "net_moment_μB_per_formula_unit": 4.12, "dimensions_of_bonding": 3, "is_polar": false, "nearest_neighbours_Å": {"Pd–Cu": 2.71, "Pd–Pd": 2.71, "Rh–Pd": 2.73}, "neighbours": {"Rh": "12 Pd (4 at 2.73 and 8 at 2.75 Å) [cuboctahedron]", "Pd1": "4 Rh at 2.73 Å and 8 Pd at 2.75 Å [cuboctahedron]", "Pd2, Pd3 and Pd5": "8 Pd at 2.71 to 2.73 Å and 4 Cu at 2.71 to 2.73 Å [cuboctahedron]", "Pd4": "8 Pd (2 at 2.72, 4 at 2.73 and 2 at 2.75 Å), 2 Cu at 2.72 Å and 2 Rh at 2.75 Å [cuboctahedron]", "Cu1 and Cu2": "12 Pd at 2.71 to 2.73 Å [cuboctahedron]"}, "shortest_distances_of_other_pairs_Å": {"Cu–Cu": 3.8, "Rh–Rh": 3.86, "Rh–Cu": 3.89}, "lowest_mixture_of_other_formulas": [{"formula": "Pd", "share_of_atoms": 0.562}, {"formula": "PdCu", "space_group": "Pm-3m", "share_of_atoms": 0.375, "formation_energy_eV_per_atom": -0.124, "structure_is_from": "the Materials Project"}, {"formula": "Rh", "share_of_atoms": 0.062}], "energy_above_that_mixture_meV_per_atom": 21}, "notes_on_the_results": {"notes": ["The magnetic order is undecided, since the lowest states are too close to rank with confidence."]}, "run_times": {"relaxation_and_ground_state": ["The learned potential PET-MAD, first guess at the structure, which DFT may not use (16 atoms): 29 s on 4 vCPUs (AMD EPYC).", "r²SCAN single point, 5 runs (16 atoms): from 16 s (36 k-points, spin-polarised) to 74 s (200 k-points, spin-polarised, light settings) on 4 vCPUs (Intel Xeon), summing to 3.6 min.", "r²SCAN single point, 10 runs (spin-polarised): from 13 s (16 atoms, 256 k-points, light settings) to 4.2 min (64 atoms, 64 k-points, light settings) on 16 vCPUs, summing to 11 min.", "r²SCAN relaxation, 4 runs (spin-polarised): from 17 s (16 atoms, 196 k-points, 5 steps) to 3.0 min (32 atoms, 576 k-points, 4 steps) on 16 vCPUs (Intel Xeon), summing to 6.0 min.", "r²SCAN single point (32 atoms, 324 k-points, spin-polarised): 8.4 min on 32 vCPUs (AMD EPYC).", "r²SCAN relaxation (32 atoms, 324 k-points, spin-polarised, 6 steps): 49 min on 32 vCPUs (AMD EPYC).", "r²SCAN single point with band energies (16 atoms, 1,152 k-points, bands at 111 k-points, spin-polarised): 53 s on 16 vCPUs (AMD EPYC).", "Together these used 36 vCPU-hours."]}}